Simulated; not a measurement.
{"formula": "EuTa2O6", "space_group": "P4/mmm", "property": "band gap", "method": {"name": "HSE06, without phonons or spin–orbit coupling", "program": "our DFT code", "known_error": "In our tests on three rock-salt chalcogenides of divalent europium, HSE06's gap was 1 to 1.5 eV narrower than the measured one, and we have no test on its other compounds."}, "notes": ["Whether the gap is direct is judged in the zone of the magnetic cell, which is twice as large as the crystal's primitive cell and folds its bands.", "With divalent europium this gap depends on the code: VASP's is usually about 0.3 eV narrower than our DFT code's.", "HSE06 with spin–orbit coupling isn't set up here for magnets.", "Spin–orbit coupling, which is left out, may change this gap.", "The remaining notes are on the crystal's structure and ground state.", "A real form can lie above another if it is made at high pressure or temperature. DFT can also misrank two forms, as r²SCAN puts rutile above anatase, and hcp Co above bcc.", "r²SCAN can make the volume of a compound of divalent Eu 5% too small.", "r²SCAN can choose the wrong magnetic order in a metal."], "caution": "The crystal's structure or ground state is in some doubt; see the notes after the results.", "structure": {"cell": {"a": 3.932, "c": 7.954}, "sites": [["Eu", "1a", 0, 0, 0], ["Ta", "2h", 0.5, 0.5, 0.2599], ["O", "1c", 0.5, 0.5, 0], ["O", "1d", 0.5, 0.5, 0.5], ["O", "4i", 0, 0.5, 0.2299]], "relaxed_in": "r²SCAN", "starting_structure": "a calculated one from the Materials Project"}, "values": {"band_gap_eV": 0.46, "gap_type": "indirect", "least_direct_gap_eV": 0.59, "band_gap_with_spin_orbit_eV": null}, "ground_state": {"method": "r²SCAN", "program": "our DFT code", "energy_above_hull_meV_per_atom": 22, "band_gap_eV": 0.0, "band_gap_with_spin_orbit_eV": 0.0, "magnetic_order": "antiferromagnetic"}, "notes_on_the_results": {"notes": ["The remaining notes are on the crystal's structure and ground state.", "The crystal lies 22 meV per atom above another structure of this formula, a measured one (COD 9015926) in space group Pnma.", "r²SCAN puts europium's filled 4f states too high, which often closes a gap. In that functional the crystal's electrons nearly fill whole bands, so the real one may well be a semiconductor.", "Spin–orbit coupling takes the ground state's density of states at the Fermi level from 0.26 to 0.00 per eV per atom."]}, "run_times": {"this_property": ["Our DFT code, HSE06 single point with band energies, 2 runs (18 atoms, 64 k-points, spin-polarised): 72 s (bands at 4 k-points) and 72 s (bands at 3 k-points) on 16 vCPUs (AMD EPYC).", "Our DFT code, PBEsol+U single point (18 atoms, 18 k-points, spin-polarised): 8 s on 4 vCPUs (AMD EPYC).", "Our DFT code, HSE06 single point (18 atoms, 64 k-points, spin-polarised): 95 s on 16 vCPUs (AMD EPYC).", "Together these used 64 vCPU-minutes."]}}